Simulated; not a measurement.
{"formula": "C18H20N2", "space_group": "P2_1/c", "property": "refractive index and optical absorption", "method": {"name": "r²SCAN+rVV10 by independent particles, moved to HSE06's gap, without excitons, local fields, phonons or spin–orbit coupling", "program": "dft", "known_error": "In our tests on three crystals of molecules or rare-gas atoms the refractive index was 6 to 9% too high, partly because their relaxed cells are denser than the measured ones."}, "notes": ["Local fields, which are strong in a molecule or a molecular ion, would lower the index most along its bonds, and can halve the birefringence.", "The onsets rest on HSE06's gap, which is too narrow in such crystals, and leave out excitons, which lower a real edge and so take back much of that error, or reverse it. In our two tests, that gap lay 0.3 and 0.4 eV above the measured edge of absorption.", "Coordinates of k are in the reciprocal axes of the conventional cell.", "The remaining notes are on the crystal's structure and ground state.", "In a crystal of molecules, the gap in r²SCAN+rVV10 was typically 35 to 45% narrower than by G₀W₀ in our tests."], "structure": {"cell": {"a": 5.337, "b": 13.96, "c": 9.527, "beta": 105.42}, "sites": [["C", "4e", 0.0043, 0.1133, 0.1165], ["C", "4e", 0.0771, 0.0399, 0.2334], ["C", "4e", 0.1175, 0.0378, 0.7664], ["C", "4e", 0.1127, 0.2448, 0.4981], ["C", "4e", 0.1363, 0.7436, 0.0967], ["C", "4e", 0.1816, 0.1847, 0.1038], ["C", "4e", 0.2433, 0.6147, 0.4809], ["C", "4e", 0.3134, 0.6858, 0.5862], ["C", "4e", 0.3781, 0.5185, 0.9456], ["H", "4e", 0.0466, 0.0899, 0.6802], ["H", "4e", 0.1621, 0.0758, 0.8704], ["H", "4e", 0.1909, 0.688, 0.1785], ["H", "4e", 0.2526, 0.191, 0.4869], ["H", "4e", 0.2266, 0.5306, 1.0022], ["H", "4e", 0.3001, 0.0072, 0.7549], ["H", "4e", 0.3741, 0.1829, 0.1783], ["H", "4e", 0.3853, 0.561, 0.4733], ["H", "4e", 0.4184, 0.5891, 0.9053], ["H", "4e", 0.5078, 0.6863, 0.6591], ["N", "4e", 0.2983, 0.0488, 0.3264]], "relaxed_in": "r²SCAN+rVV10", "starting_structure": "a measured one from the Crystallography Open Database"}, "values": {"refractive_index_at_long_wavelengths": 1.79, "electronic_permittivity": 3.21, "refractive_index_at_589_nm": 1.84, "refractive_index_at_589_nm_by_polarisation": {"at 34° from c": 1.67, "along b": 1.81, "at 50° from a": 2.02}, "birefringence_at_long_wavelengths": 0.304, "birefringence_at_589_nm": 0.348, "abbe_number": 21, "onset_of_direct_absorption_at_1_per_μm_eV": 4.34, "onset_above_band_gap_eV": 0.03, "onset_of_direct_absorption_at_10_per_μm_eV": 4.51, "direct_absorption_at_589_nm_per_μm": 0, "efficiency_of_an_ideal_solar_cell_0.5_μm_thick_by_direct_absorption_percent": 0.0}, "ground_state": {"method": "r²SCAN+rVV10", "program": "dft", "energy_above_hull_meV_per_atom": 158, "magnetic_order": "none"}, "notes_on_the_results": {"notes": ["Every transition is moved up by 0.87 eV, which makes the least direct gap 4.34 eV, as in HSE06. The band gap in HSE06 is 4.31 eV, and without phonons nothing is absorbed between the two.", "The transition across r²SCAN+rVV10's least direct gap, at a point near k = (0.41, 0, −0.22), is weak: its Kane energy 2|p|²/m is 0.41 eV, as a mean over polarisations. The first transition at that point whose mean Kane energy is 1 eV or more lies 0.39 eV higher.", "Some polarisation reaches 1 per μm at 4.34 eV, and at 4.50 eV all of them do, a spread of 0.16 eV. The first polarisation lies along b and the last at 19° from a, 90° apart.", "Up to 11 eV, the mean ε₂, smoothed by 0.1 eV, has peaks of 5.4 at 4.9 eV, 3.9 at 6.3 eV and 1.7 at 7.2 eV.", "The remaining notes are on the crystal's structure and ground state.", "Its volume ends 6% smaller than in the measured structure from which it began. The calculation leaves out thermal and zero-point expansion."]}, "run_times": {"this_property": ["HSE06 single point with band energies (80 atoms, 8 k-points, bands at 7 k-points): 35 s on 32 vCPUs (Intel Xeon).", "r²SCAN+rVV10 single point with independent-particle optics (80 atoms, 24 k-points, 12-point k-mesh for the optics, 279 bands, k·p interpolation between the k-points): 27 s on 16 vCPUs (AMD EPYC).", "r²SCAN+rVV10 single point with independent-particle optics (80 atoms, 24 k-points, 1 k-point for the optics, 108 empty bands): 62 s on 16 vCPUs (Intel Xeon).", "Together these used 42 vCPU-minutes."]}}